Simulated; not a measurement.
{"formula": "CaBi2Se4", "space_group": "R-3m", "property": "Seebeck coefficient against doping and temperature", "of": {"carriers": "holes"}, "method": {"name": "Boltzmann equation at a constant relaxation time, on r²SCAN's bands with spin–orbit coupling and without rVV10", "program": "The DFT code and BoltzTraP2 26.3.1", "known_error": "In our tests on 18 doped crystals with gaps under 1 eV in r²SCAN, it missed 76 measured coefficients by 24 μV/K in the median, and nine in ten by under 100. Our checks add no k-points between the lines that a note describes, so a value can occasionally be off by several times what they show, above all where many bands cross near an edge, as in a supercell."}, "notes": ["The undoped values hang on the gap, and the coefficient above all on the assumption that electrons and holes have the same relaxation time. At 300 K they hold only for a perfect crystal, since a real one's defects can outnumber so few carriers.", "Each mass is that of one parabolic band with as many holes and the same conductivity or Seebeck coefficient. Those are of the holes alone, and count the undoped crystal's own among them.", "The values without an axis are for grains of all orientations side by side.", "While one sign of carrier conducts, the coefficient depends on how the relaxation time changes with energy, and not on its length. The second set of values has scattering in proportion to the density of states, which in doped crystals missed measurements by more, nearly always falling short, and sometimes had the wrong sign.", "Doping only moves the Fermi level in the static crystal's bands, which is crude at 10²¹ per cm³. Phonon drag and polarons are left out, and whether the crystal can be so doped or so heated isn't calculated.", "The remaining notes are on the crystal's structure and ground state.", "The ground state's two gaps alone don't show whether spin–orbit coupling has inverted the bands.", "Without spin–orbit coupling, the gap in r²SCAN+rVV10 of a compound of Pb, Bi or Po can be far wider than the real one, as it is in PbTe and Bi₂Te₃.", "With spin–orbit coupling a gap in r²SCAN+rVV10 is usually too narrow, unless the bands are inverted, so it needn't be nearer the real one than the gap without."], "caution": "Some of these results are doubtful; see the notes after them.", "structure": {"cell": {"a": 4.159, "c": 39.674}, "sites": [["Ca", "3a", 0, 0, 0], ["Bi", "6c", 0, 0, 0.4257], ["Se", "6c", 0, 0, 0.131], ["Se", "6c", 0, 0, 0.2906]], "relaxed_in": "r²SCAN+rVV10", "starting_structure": "a calculated one from the Alexandria database"}, "values": {"net_doping_per_cm3": [1e+18, 1e+19, 1e+20, 1e+21], "seebeck_coefficient_microvolt_per_K": {"300 K": [380, 201, 87, 19], "600 K": [293, 312, 148, 51], "900 K": [-75, 241, 199, 94]}, "seebeck_coefficient_with_scattering_by_density_of_states_microvolt_per_K": {"300 K": [296, 115, 23, -15], "600 K": [35, 211, 70, -14], "900 K": [-195, 31, 107, -2]}, "seebeck_coefficient_by_axis_microvolt_per_K": {"a": {"300 K": [385, 207, 93, 17], "600 K": [294, 317, 151, 47], "900 K": [-81, 240, 198, 88]}, "c": {"300 K": [350, 164, 16, 32], "600 K": [280, 262, 117, 83], "900 K": [-12, 253, 208, 147]}}, "conductivity_over_relaxation_time_1e18_per_ohm_m_s": {"300 K": [0.061, 0.55, 3.6, 15], "600 K": [0.055, 0.39, 3.1, 15], "900 K": [0.29, 0.38, 2.6, 15]}, "conductivity_over_relaxation_time_by_axis_1e18_per_ohm_m_s": {"a": {"300 K": [0.078, 0.72, 5.1, 19], "600 K": [0.074, 0.53, 4.4, 20], "900 K": [0.4, 0.53, 3.6, 20]}, "c": {"300 K": [0.027, 0.23, 0.77, 4.9], "600 K": [0.016, 0.11, 0.66, 4.7], "900 K": [0.066, 0.094, 0.59, 4.8]}}, "undoped_seebeck_coefficient_microvolt_per_K": {"300 K": -287, "600 K": -176, "900 K": -125}, "undoped_seebeck_coefficient_with_scattering_by_density_of_states_microvolt_per_K": {"300 K": -517, "600 K": -301, "900 K": -209}, "undoped_seebeck_coefficient_by_axis_microvolt_per_K": {"a": {"300 K": -304, "600 K": -180, "900 K": -130}, "c": {"300 K": -154, "600 K": -133, "900 K": -59}}, "undoped_conductivity_over_relaxation_time_1e18_per_ohm_m_s": {"300 K": 0.00034, "600 K": 0.047, "900 K": 0.3}, "undoped_conductivity_over_relaxation_time_by_axis_1e18_per_ohm_m_s": {"a": {"300 K": 0.00045, "600 K": 0.064, "900 K": 0.42}, "c": {"300 K": 0.00012, "600 K": 0.013, "900 K": 0.068}}, "undoped_carriers_of_each_sign_per_cm3": {"300 K": 1700000000000000.0, "600 K": 3.4e+17, "900 K": 3e+18}, "fermi_level_below_the_valence_band_top_eV": {"300 K": [-0.05, 0.02, 0.13, 0.39], "600 K": [-0.17, -0.05, 0.1, 0.38], "900 K": [-0.23, -0.14, 0.05, 0.35]}, "conductivity_mass_in_electron_masses": {"300 K": [0.46, 0.51, 0.78, 1.9], "600 K": [0.7, 0.72, 0.9, 1.9], "900 K": [0.93, 0.94, 1.1, 1.9]}, "seebeck_mass_in_electron_masses": {"300 K": [0.41, 0.45, 0.66, 0.62], "600 K": [0.56, 0.57, 0.65, 0.86], "900 K": [0.65, 0.65, 0.69, 1.1]}, "highest_power_factor_over_relaxation_time_1e10_W_per_m_K2_s": {"300 K": 2.8, "600 K": 6.9, "900 K": 13}, "doping_at_that_power_factor_per_cm3": {"300 K": 7e+19, "600 K": 1e+20, "900 K": 1e+21}, "seebeck_coefficient_at_that_power_factor_microvolt_per_K": {"300 K": 102, "600 K": 151, "900 K": 94}, "with_a_coefficient_of_at_least_100_microvolt_per_K": {"highest_power_factor_over_relaxation_time_1e10_W_per_m_K2_s": {"900 K": 11}, "doping_at_that_power_factor_per_cm3": {"900 K": 2e+20}, "seebeck_coefficient_at_that_power_factor_microvolt_per_K": {"900 K": 152}}, "gap_of_these_bands_eV": 0.4}, "ground_state": {"method": "r²SCAN+rVV10", "program": "dft", "energy_above_hull_meV_per_atom": 19, "magnetic_order": "none"}, "notes_on_the_results": {"notes": ["The undoped crystal's own electrons and holes change the coefficient by 10 μV/K or more up to 10¹⁸ per cm³ at 600 K and up to 10¹⁹ at 900 K, and the second set's often at heavier doping and lower temperature too. Those values, of which some even have their sign reversed, hang on the gap, and on giving electrons and holes the same relaxation time. r²SCAN usually makes a gap too narrow. HSE06 gives these bands a gap of 0.58 eV.", "The bands have a gap of 0.40 eV, against a gap of 1.10 eV without spin–orbit coupling.", "The sums count the calculated bands' states within 1.2 eV of the band edges, with BoltzTraP2's limit on the Fermi function's argument (fd._FD_XMAX) set to 60. For the second set, our script finds the mean squared velocity at each energy in bins of 0.005 meV, on up to eight randomly shifted k-meshes.", "BoltzTraP2 interpolated the bands from 489 k-points that symmetry leaves distinct, and misses further points near the edges by about 1 meV. The crystal's lattice planes lie up to 13.2 Å apart, so each k-point near a band edge was put on a line of 16 across the zone, at right angles to those planes. As a check, the sums were repeated with lines of half as many, and with a Fourier series that is smoother from one line to the next, each time with other random shifts. That changes the given tables of Seebeck coefficients and conductivities by 3% or less, with a coefficient's size taken as at least 86 μV/K and at most 500.", "The highest power factor is sought among the dopings of 10¹⁷ to 10²¹ per cm³ that give the coefficient the carriers' own sign, and leave the Fermi level within 0.5 eV of the gap. At 900 K it is still rising at one of those limits. At 900 K its coefficient is under 100 μV/K in size, so the carriers' own conduction of heat would leave a poor thermoelectric."]}, "run_times": {"this_property": ["r²SCAN single point, 2 runs (7 atoms): 5 s (64 k-points) and 15 s (196 k-points) on 4 vCPUs (AMD EPYC).", "r²SCAN single point with band energies, 2 runs (7 atoms, 64 k-points): 10 s (bands at 3 k-points) and 11 s (bands at 48 k-points) on 4 vCPUs (AMD EPYC).", "r²SCAN+SOC single point with band energies, 4 runs (7 atoms, 64 k-points): from 18 s (bands at 32 k-points) to 34 s (bands at 27 k-points) on 4 vCPUs, summing to 1.8 min.", "r²SCAN+SOC single point with band energies, 2 runs (7 atoms, 64 k-points, bands at 206 k-points): 3.4 to 4.7 min each on 4 vCPUs (Intel Xeon).", "BoltzTraP2, band interpolation and Boltzmann transport, 3 runs (7 atoms, 6 bands): from 16 s (489 irreducible k-points) to 22 s (253 irreducible k-points) on 4 vCPUs (AMD EPYC), summing to 59 s.", "Together these used 46 vCPU-minutes."]}}